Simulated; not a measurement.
{"formula": "CoMnO4", "space_group": "C2/c", "property": "effective masses", "method": {"name": "r²SCAN+U without spin–orbit coupling or phonons, as the bare bands' conductivity masses, averaged over each edge's carriers at 300 K", "program": "The DFT code and BoltzTraP2 26.3.1"}, "notes": ["A carrier's mass is the harmonic mean over directions.", "The distance to the next band is the least at one k-point, among the states within 0.1 eV of the edge.", "The moments are held in their order, which a real crystal may have lost at 300 K. Another order, even of nearly the same energy, can halve or double a heavy mass.", "Values are capped at 50 mₑ. A heavier mass is only rough, and the interpolation's noise can make it far too light.", "These masses can depend strongly on the U, and with the same U two codes differed by a quarter in one of our tests. Real carriers in such a crystal may hop as small polarons, which are left out.", "The remaining notes are on the crystal's structure and ground state.", "In our tests on oxides, the gap in r²SCAN with a U missed measured ones by 0.5 eV on average, and was about as often too wide as too narrow.", "r²SCAN+U can choose the wrong magnetic order, or give one to a crystal that really has none.", "With a U, an order of the d orbitals can distort a crystal far more than it really does."], "caution": "Some of these results are doubtful; see the notes after them.", "structure": {"cell": {"a": 7.929, "b": 7.902, "c": 5.622, "beta": 133.99}, "sites": [["Co", "4a", 0, 0, 0], ["Mn", "4c", 0.25, 0.25, 0], ["O", "8f", 0.0044, 0.2358, 0.5301], ["O", "8f", 0.2183, 0.0111, 0.9699]], "relaxed_in": "r²SCAN+U (U = 2.3 eV on Co and 1.7 eV on Mn)", "starting_structure": "a calculated one from the Materials Project"}, "values": {"electron_mass_mₑ": 3.2, "electron_masses_by_direction_mₑ": {"along a": 2.1, "along b": 2.2, "normal to the ab plane": "over 50"}, "electron_density_of_states_mass_mₑ": 4.1, "effective_density_of_conduction_states_at_300_K_per_cm3": 2.1e+20, "distance_to_the_next_conduction_band_of_its_spin_eV": 0.22, "hole_mass_mₑ": 4.8, "hole_masses_by_direction_mₑ": {"at 10° from the normal to the ab plane": 2.3, "along b": 10, "at 10° from a": 11}, "hole_density_of_states_mass_mₑ": 9.1, "effective_density_of_valence_states_at_300_K_per_cm3": 6.9e+20, "distance_to_the_next_valence_band_of_its_spin_eV": 0.01}, "ground_state": {"method": "r²SCAN+U", "program": "dft", "energy_above_hull_meV_per_atom": 152, "magnetic_order": "antiferromagnetic"}, "notes_on_the_results": {"notes": ["Electrons: 2.12 mₑ along a, 2.22 along b and 160 normal to the ab plane, with a harmonic mean of 3.23. Their density-of-states mass, with all bands and valleys, is 4.14 mₑ. At the edge's own wavevector, the next band of its spin lies 0.26 eV higher. Among the states within 0.1 eV of the edge, that vertical distance falls to about 0.22 eV.", "The magnetic cell is twice as large as the crystal's primitive cell. That folds the bands, so the next band can be the same one, brought from another wavevector.", "The remaining notes are on the crystal's structure and ground state.", "The crystal's relaxation began in space group Imma with 12 atoms in the primitive cell, and didn't keep that symmetry.", "Another structure of this formula, one from the Materials Project in space group Cmmm, lies 48 meV per atom below the crystal."], "on_the_method": {"known_error": "We have no test on magnets or on bands as narrow as its electrons' and holes', whose masses depend strongly on the functional and the U, and whose real carriers often hop as small polarons."}}, "run_times": {"this_property": ["r²SCAN+U single point with band energies, 5 runs (24 atoms, 150 k-points, spin-polarised): from 49 s (bands at 67 k-points) to 2.5 min (bands at 320 k-points) on 16 vCPUs, summing to 9.2 min.", "BoltzTraP2, band interpolation and Boltzmann transport (24 atoms, 18 bands, 593 irreducible k-points): 10 s on 4 vCPUs (Intel Xeon).", "Together these used 2.5 vCPU-hours."]}}